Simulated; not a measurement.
{"formula": "RbLi2MnCl6", "space_group": "P1", "property": "magnetic ground state among collinear orders", "method": {"name": "r²SCAN+U+rVV10 (U = 1.7 eV on Mn)", "program": "dft", "known_error": "On oxides and halides with a U in our tests, it told rightly whether a magnet has a net moment or is an antiferromagnet in 158 of 184, missed measured ordered moments by 0.3 μB on average, and gave an order to 10 of 11 that really have none. Its competing phases and elements may have used any of our builds. Put on one zero, their energies agreed within 0.13 meV per atom in nine of ten, but about one magnetic run in fifty ended in another state."}, "notes": ["The moments are spins alone, and a site's is that within a sphere whose radius is about 0.4 of its atom's shortest bond.", "A label such as Cl2 counts that element's sites, in the structure's order.", "In our tests on five chlorides and bromides, the gap in r²SCAN with a U was up to 1.5 eV too narrow."], "caution": "Some of these results are doubtful; see the notes after them.", "structure": {"cell": {"a": 6.74, "b": 6.794, "c": 6.741, "alpha": 65.19, "beta": 64.68, "gamma": 61.41}, "sites": [["Rb", "1a", 0, 0, 0], ["Li", "1a", 0.2609, 1.1726, 0.3051], ["Li", "1a", 0.3801, 0.4081, 0.713], ["Mn", "1a", 0.7757, 0.7309, 0.7185], ["Cl", "1a", -0.0634, 1.0258, 0.5187], ["Cl", "1a", -0.0177, 0.5485, 0.9874], ["Cl", "1a", 0.1545, 0.4543, 0.4869], ["Cl", "1a", 0.4629, 0.0292, 0.9656], ["Cl", "1a", 0.5646, 0.4887, 0.9219], ["Cl", "1a", 0.5856, 0.8615, 0.4511]], "relaxed_in": "r²SCAN+U+rVV10 (U = 1.7 eV on Mn)", "starting_structure": "a calculated one from the Alexandria database"}, "values": {"magnetic_order": "ferromagnetic", "kind_of_order_is_decided_in_this_method": true, "net_moment_μB_per_formula_unit": 4.0, "magnetisation_T": 0.2, "site_moments_μB": {"Mn": 3.79, "Cl2": -0.04, "Cl3": 0.03, "Cl5": -0.06, "Cl6": -0.05}, "list_of_orders": [{"order": "parallel spins", "energy_meV_per_magnetic_atom": 0}, {"order": "spins opposed in half of the Mn–Mn pairs at 6.74 Å, none at 6.79 Å and none at 6.91 Å", "energy_meV_per_magnetic_atom": 2.6}, {"order": "spins opposed in all of the Mn–Mn pairs at 6.74 Å, none at 6.79 Å and all at 6.91 Å", "energy_meV_per_magnetic_atom": 2.8}, {"order": "spins opposed in half of the Mn–Mn pairs at 6.74 Å, none at 6.79 Å and all at 6.91 Å", "energy_meV_per_magnetic_atom": 2.8}]}, "ground_state": {"method": "r²SCAN+U+rVV10", "program": "dft", "energy_above_hull_meV_per_atom": 79}, "notes_on_the_results": {"notes": ["By their coarse meshes of k-points, the list's energies can be several meV off.", "The crystal's relaxation moved far from the starting structure.", "This is the lowest state found from 13 collinear starts. The list's distances and energies, per Mn, are from rougher runs with fewer k-points, on the structure relaxed from parallel spins. With the full k-points, and relaxed only where that promised a gain, the best other state lies 2.6 meV per Mn higher. The list leaves out further states, from +3.1 up.", "The electrons with a U may settle in several states, and this is the lowest that a search found in this cell."]}}